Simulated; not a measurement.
{"property": "core-level binding energies and their shifts (XPS)", "surface": "α-cristobalite SiO₂(101) with 4.9 single silanols per nm²", "species": "YCp3 (tris(cyclopentadienyl)yttrium), adsorbed whole. Its Y is bonded to 1 O of the surface.", "structure_from": "r²SCAN+rVV10 in our DFT code relaxed it, after a search with a learned potential. It's the lowest structure found in which the adsorbate stays whole, and its reactions, which may lead lower, weren't searched for. In that functional it lies at -1.48 eV from the clean slab and the free adsorbate.", "series": ["Core levels after adsorption of compounds of Y on α-cristobalite SiO₂(101) with 4.9 single silanols per nm², changing the ligands", "Core levels after adsorption of the compounds MCp3 on α-cristobalite SiO₂(101) with 4.9 single silanols per nm², changing the central atom M", "Core levels after adsorption of YCp3 on the metals, nitrides and oxides that meet in selective deposition, changing the surface"], "slab": "The slab was cut from the bulk crystal, with two sheets of tetrahedra. Its lowest layers are held at the bulk's places, and their cut bonds are capped with H. Its top was annealed with the learned potential PET-MAD-S 1.6, and r²SCAN+rVV10 then chose among several forms. Here its cell has 64 O, 32 Si, 31 H, Y and 15 C in all, on 1.63 nm², which makes 0.61 of the added species per nm².", "definition": "A binding energy is the energy that takes one electron out of that atom's core shell, with the other electrons relaxed and the nuclei held, as in the main line of an X-ray photoelectron spectrum (XPS). It counts from the clean face's vacuum level, with the substrate's own lines held where they are on the clean face, as spectra are aligned in practice. A measured spectrum counts from the sample's Fermi level, and so lies several eV lower, so it's the distances between the lines here, the substrate's included, that compare with one. A shift is this line less the other, so that a positive one is a higher binding energy. Its initial-state part is the change in the depth of the shell's Kohn–Sham level without a hole, and its final-state part is the rest, which is negative where the hole is better screened. Satellites, multiplets and vibrations are left out.", "method": "Plane-wave PAW DFT in VASP 6.6.1, in r²SCAN, HSE06 and PBEsol, all on that one structure, with a cutoff of 450 eV, real-space projectors, Gaussian smearing of 0.05 eV, the Γ point, and the Coulomb kernel cut off across the vacuum. The PAW files are O, Si_GW, H, Y_sv and C. Each energy is the difference of two self-consistent total energies, with and without the hole (ΔSCF). The hole is spherical and has no spin, and the rest of the core is frozen. The runs have no spin. The electron leaves the slab. Our own classical correction turns the thin slab, with a hole in every cell, into a thick solid with one hole. It treats the hole as a charge in a layered dielectric (after Komsa and Pasquarello, Phys. Rev. Lett. 110, 095505, 2013), whose permittivity is the slab's own answer to a field in r²SCAN. With a hole the bands' fillings are held, with few or no empty bands, so VASP's warnings of too few bands and of their order are expected. The energy is minimised until a step gains under 3 meV, or for at most 16 steps (twice, if those still gain over 30), in PBEsol from the ground state's orbitals, and then in each other functional from the last one's. That aims at the state which grows out of the ground state, though where the hole pulls an empty level down, electrons can drift into it. Charges are Bader's, from critic2, and count the hole's own. They're only a rough guide to a shift, since a hole makes its atom's basin swell, and the border between two atoms of one element moves easily. So a species' gain of Bader electrons overstates what the hole draws from the slab, most of all where its atom is bonded to the surface. A bond here is a distance within about 0.4 Å of the sum of two covalent radii.", "scale": "The calculation gives only differences, so each functional is made to match one measured line of each element, which no shift depends on: Y 3d5/2 at 155.8 eV from the Fermi level in yttrium (as given by the X-Ray Data Booklet), with HSE06 made to match r²SCAN on YCp3 gas instead; C 1s at 290.84 eV in CH4 gas (as given by Wang and Chong, 2025); O 1s at 539.9 eV in H2O gas (as given by Ozaki et al., 2016); Si 2p3/2 at 107.1 eV in SiH4 gas (our estimate from the 107.3 eV that Ozaki et al., 2016 give for Si 2p, which we take for the doublet's centre). ", "known_errors": "Our lab check was on OH, water and small molecules on oxides, half of them on TiO₂. r²SCAN missed 14 measured shifts between two lines of one element in one sample by 0.30 eV on average, or 11% of their mean size (HSE06 by 0.31 eV and PBEsol by 0.29 eV), and by 1.1 at most, and had the right sign in 14 of the 14 of 0.2 eV or more. It missed 4 distances between lines of unlike elements by 0.34 eV on average, or 0.16% (HSE06 by 0.26 eV and PBEsol by 0.53 eV), and by 0.5 at most. That met our own marks. It had no case like this one, with such a species on this sort of substrate, so these values' errors may be larger. A transition metal's own line in a compound is less sure: r²SCAN missed 6 measured shifts of Ti, Cr, Fe and Co between gases by 0.45 eV on average, or 18% (HSE06 by 0.30 eV). The scale of Y is set in a metallic crystal, and carries over to other materials less well. On such scales r²SCAN's binding energies of gases were off from measurements by -0.1 to +0.1 eV for Sn, -1.2 to -0.3 eV for Ti, -1.1 to -0.3 eV for Cr, +0.3 to +0.4 eV for Fe and +0.2 to +0.9 eV for Co (at most 0.3%), and no other element was tested. A distance between such a line and another element's has that error too, and shifts between like compounds should be surer. On the molecules by which we chose the PAW files, r²SCAN's shifts differed on average from those of all-electron PySCF, whose whole core relaxes, by 0.01 eV for Y (1%; 3 molecules; 0.03 eV in the final-state part alone), 0.05 eV for C (1%; 10 molecules; 0.03 eV in the final-state part alone), 0.03 eV for O (2%; 8 molecules; 0.05 eV in the final-state part alone) and 0.18 eV for Si (7%; 6 molecules; 0.11 eV in the final-state part alone). In tests on a few insulators and semiconductors, a line moved by 0.03 eV on average and 0.16 at most with the holes twice as far apart, at the same coverage (21 holes, in PBEsol); by 0.03 eV on average and 0.10 at most with a thicker slab (9 holes, in PBEsol); by 0.01 eV on average and 0.08 at most with a finer k-mesh (15 holes, in PBEsol); by 0.03 eV on average and 0.13 at most with a cutoff of 600 eV and exact projectors (9 holes, in r²SCAN). Between our thin slabs of one compound, the distance of the substrate's own lines from each other varies by up to about 0.4 eV (0.7 in SrTiO₃). No shift of a surface species from a free molecule was checked against measurements, and such a one also has the error of the face's vacuum level. The lines are for this coverage, and include the field of the species in the other cells. In three PBEsol tests outside metals, a quarter of the coverage moved a line by 0.14 to 0.37 eV, or 14 to 27% of the species' change to the vacuum level. A line also depends on its structure: bonds 0.02 Å shorter moved one molecule's Hf 4f by 0.22 eV.", "substrate": {"about": "Its own lines are of a hole on one atom near the clean slab's middle, which is only 4 Å under its outermost atoms, moved by their initial-state shifts to the mean of that element's atoms there.", "binding_energy_eV": {"Si 2p3/2": {"r²SCAN": 108.64, "HSE06": 108.69, "PBEsol": 108.4}, "O 1s": {"r²SCAN": 537.97, "HSE06": 537.95, "PBEsol": 537.94}}, "electronic_permittivity_in_the_slab's_middle_in_r²SCAN": 2.2, "change_of_the_vacuum_level_from_the_clean_face's_in_r²SCAN_eV": 0.01}, "lines": [{"line": "Y 3d5/2", "atom": "Y1", "which_is": "Y in YCp3, bonded to 15 C, and to O of the surface", "atoms_like_it_with_itself": 1, "bond_lengths_ang": {"C": "2.67 to 2.78", "surface O": [2.48]}, "height_over_the_clean_face's_outermost_heavy_atom_ang": 2.4, "binding_energy_eV": {"r²SCAN": 162.14, "HSE06": 162.16, "PBEsol": 161.96}, "shifts": [{"from": "free YCp3's Y bonded to 15 C", "eV": {"r²SCAN": -0.53, "HSE06": -0.51, "PBEsol": -0.58}, "initial-state_part_in_r²SCAN_eV": 0.03, "final-state_part_in_r²SCAN_eV": -0.56}], "in_r²SCAN": {"bader_charge_without_and_with_the_hole_e": [1.98, 2.04], "species'_gain_of_bader_electrons_with_the_hole": 0.09, "correction_for_the_hole's_images_already_included_eV": 2.3}}, {"line": "C 1s", "atom": "C2", "which_is": "C in YCp3, bonded to H, 2 C and Y", "atoms_like_it_with_itself": 15, "bond_lengths_ang": {"H": [1.08], "C": [1.41, 1.41], "Y": [2.73]}, "height_over_the_clean_face's_outermost_heavy_atom_ang": 3.5, "binding_energy_eV": {"r²SCAN": 289.11, "HSE06": 289.15, "PBEsol": 289.2}, "shifts": [{"from": "free YCp3's C bonded to H, 2 C and Y", "eV": {"r²SCAN": -0.54, "HSE06": -0.56, "PBEsol": -0.56}, "initial-state_part_in_r²SCAN_eV": 0.0, "final-state_part_in_r²SCAN_eV": -0.54}], "in_r²SCAN": {"bader_charge_without_and_with_the_hole_e": [-0.19, -1.28], "species'_gain_of_bader_electrons_with_the_hole": 0.07, "range_of_the_like_atoms'_initial-state_shifts_from_this_one_eV": [-0.14, 0.1], "correction_for_the_hole's_images_already_included_eV": 2.32}}, {"line": "O 1s", "atom": "O3", "which_is": "surface O bonded to H and Si, and to Y of the species", "atoms_like_it_with_itself": 1, "bond_lengths_ang": {"H": [0.97], "Si": [1.64], "species Y": [2.48]}, "height_over_the_clean_face's_outermost_heavy_atom_ang": 0.1, "binding_energy_eV": {"r²SCAN": 538.73, "HSE06": 538.71, "PBEsol": 538.64}, "shifts": [{"from": "the substrate's own line", "eV": {"r²SCAN": 0.76, "HSE06": 0.76, "PBEsol": 0.7}, "initial-state_part_in_r²SCAN_eV": 0.75, "final-state_part_in_r²SCAN_eV": 0.01}], "in_r²SCAN": {"bader_charge_without_and_with_the_hole_e": [-1.5, null], "correction_for_the_hole's_images_already_included_eV": 2.16}}], "agreement_of_the_functionals": {"shifts_whose_sign_they_agree_on": 3, "shifts_whose_sign_they_disagree_on": 0, "their_mean_span": "0.05 eV, or 9% of the shifts' mean size"}, "clean_face's_top_atoms'_binding_energies_in_r²SCAN_eV": ["O bonded to H and Si, 0.3 Å deep: 538.52", "O bonded to 2 Si, 1.3 Å deep: 538.13", "O bonded to 2 Si, 1.9 Å deep: 538.04", "O bonded to 2 Si, 2.9 Å deep: 537.98"], "structure": {"about": "In Å, with z along the outward normal. The atoms with lines are numbered, and the rest of the species and the slab's nearest atoms follow.", "cell_ang": [[12.857, 0.0, 0.0], [-2.052, 12.692, 0.0], [0.0, 0.0, 24.0]], "atoms": ["Y1 0.00 0.00 0.00", "C2 -1.07 2.23 1.15", "O3 -0.64 -0.75 -2.27", "C 2.20 1.54 0.36", "C 2.07 1.39 -1.04", "C 2.36 0.03 -1.36", "C 2.69 -0.63 -0.17", "C 2.57 0.29 0.90", "H 2.05 2.45 0.92", "H 1.74 2.15 -1.73", "H 2.34 -0.41 -2.34", "H 2.95 -1.68 -0.08", "H 2.76 0.09 1.94", "C -0.74 -1.49 2.08", "C 0.47 -2.07 1.62", "C 0.21 -2.68 0.37", "C -1.16 -2.50 0.08", "C -1.75 -1.78 1.13", "H -0.88 -0.97 3.02", "H 1.41 -2.05 2.13", "H 0.94 -3.20 -0.24", "H -1.69 -2.92 -0.77", "H -2.79 -1.50 1.19", "C -2.13 1.31 1.01", "C -2.39 1.14 -0.36", "C -1.50 2.00 -1.08", "C -0.71 2.69 -0.14", "H -2.64 0.80 1.82", "H -3.09 0.44 -0.80", "H -1.46 2.14 -2.15", "H 0.04 3.42 -0.37", "H -0.66 2.59 2.09", "H -0.99 -1.65 -2.18", "Si -0.65 -0.09 -3.78", "H -3.82 2.37 -1.64", "H 4.07 1.78 -1.99", "H 0.29 -4.17 -2.33", "H -4.77 -0.20 -2.50", "O -2.03 0.68 -4.09", "O 0.57 0.96 -3.76", "O -0.59 -4.16 -2.72", "O -0.49 -1.26 -4.88", "O 3.08 0.99 -4.57", "O -4.42 -1.09 -2.66", "O 1.71 -2.42 -4.14", "O 1.80 3.24 -4.32", "O 2.65 -3.97 -2.32", "O -4.55 2.36 -2.28", "O -3.09 4.10 -3.68", "O 4.29 -2.30 -3.68", "Si 1.64 1.69 -4.72", "O 4.63 2.16 -2.69", "O 1.22 5.24 -2.68", "H 2.14 5.25 -2.38", "O -0.59 4.27 -4.40", "H 3.07 -4.81 -2.10"]}, "run_times": ["the ground state of a slab in VASP, in PBEsol and then r²SCAN and then HSE06, with its answer to a field (143 atoms): 2,794 s on 16 vCPUs (AMD EPYC).", "a core hole of a slab in VASP, in PBEsol and then r²SCAN and then HSE06, 3 runs (143 atoms): 970 to 1,220 s each on 16 vCPUs (AMD EPYC, Intel Xeon)."]}